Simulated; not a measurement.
{"material": "A free film of polar orthorhombic (Pca2₁) HfO2 with (100) faces, 2 layers of cations thick, at its crystal's own lattice, with 2 × (O replaced by 2 F) on each face of the cell", "series": ["A free film of polar orthorhombic (Pca2₁) HfO2 with (100) faces, 2 layers of cations thick, at its crystal's own lattice, with both faces ended alike. What changes is the ending.", "A free film of polar orthorhombic (Pca2₁) HfO2 with (100) faces, at its crystal's own lattice, with 2 × (O replaced by 2 F) on each face of the cell. What changes is the thickness.", "A free film of HfO2 with faces that come from the fluorite cube's {100}, 2 layers of cations thick, at its crystal's own lattice, with 2 × (O replaced by 2 F) on each face of the cell. What changes is the phase and its face.", "A free film of a compound in the phase polar orthorhombic (Pca2₁) with (100) faces, 2 layers of cations thick, at its crystal's own lattice, with 2 × (O replaced by 2 F) on each face of the cell. What changes is the compound."], "method": "Plane-wave PAW DFT in VASP 6.6.1, with static nuclei and a 600 eV cutoff, on a neutral periodic film of Hf4F8O4 with 14 Å of vacuum and a dipole correction. It was cut from the crystal's r²SCAN+rVV10 structure (indexed on a cell of 5.225, 5.015 and 5.038 Å at 90.0°, 90.0° and 90.0°), with a face of 5.015 × 5.038 Å at 90.0°. Energies are on a 2×2 k-mesh that is shifted off Γ. Levels are on a 2×2 one with Γ, which can miss a band's edge, and so are HSE06's energies, as differences from r²SCAN+rVV10's. One-shot HSE06 is HSE06's energy and levels on r²SCAN+rVV10's orbitals, without self-consistency. There is no vibrational energy, substrate or electrode. The learned potential PET-MAD, with an electrostatic term of ours, relaxed 519 arrangements of a face on 1 cut of the crystal, with the inside held, and then 16 whole films. With its steps, r²SCAN+rVV10 relaxed 2 structures, and this is the lowest that keeps the phase. The others ended -0.76 eV from it. No larger cell was searched, and no other phase unless the film fell into it. Every atom was free, with no symmetry. The other functionals' values are single points on that structure and on its crystal's. By our own marks, a film keeps its phase if at most a twentieth of its middle layers' bonds break, as few are new, and as vectors they lie within 0.35 Å of the crystal's on average. A bond that moves by over 1.2 Å counts as broken.", "known_errors": ["We have no measured energy for this sort of ending.", "The crystals' ionisation energies in HSE06, one-shot or self-consistent, against 9 from photoemission on oxides and GaN: 7% off on average (our mark is 10%), and 3 are too large in size; the changes between them are 71% off (mark 50%), and 24 of 27 go the right way. This missed our marks.", "A search with twice the effort, from another seed, found a lower form, by over 0.02 J/m², in 3 of 34 films with an ending or moved ions that keep their phase. The largest gain was 0.09 J/m², or 8% of their mean surface energy.", "The records give the forms so found, but a film with no such start may have missed as much.", "In PBEsol, Quantum ESPRESSO's energies for each area differ from VASP's by 1.1% on average, in 82 of our bare films.", "On average over the 348 of our bare HfO2 films that had both, one-shot HSE06 differs from self-consistent HSE06 by 0.3% in the energy for each area, +0.05 eV (+0.6%) in the ionisation energy and +0.13 eV (+2.5%) in the gap.", "Another code, our DFT code, with its own PAW files, puts the polar, antipolar and tetragonal crystals' r²SCAN+rVV10 energies over the monoclinic's within 2.1 meV per cation of VASP's, and within 3.5%."], "doubts": ["Some of these results are doubtful; see the notes after them."], "thickness_at_the_crystal's_density_nm": 0.52, "r²SCAN+rVV10_phase": "Of the 14 bonds that its middle has as cut, it has broken 0, and it has made 0 new. As vectors they lie 0.10 Å from the crystal's. The coordination there is 6.6. So it keeps its phase. It is only metastable, as another film that was found lies 0.76 eV a cell (190 meV per cation) lower in r²SCAN+rVV10, at the same lattice. Of the 14 bonds that that one's middle has as cut, it has broken 2, and it has made 0 new. As vectors they lie 0.56 Å from the crystal's. The coordination there is 7.0. So it has left its phase, as it was cut.", "energies": {"about": "The film's energy over that of its crystal and the gases, for the area of its two faces, so it's their mean. The cell takes up 8 HF and gives off 4 H2O, as free molecules at 0 K.", "surface_energy_J_per_m2": {"r²SCAN+rVV10": -1.095, "r²SCAN": -1.234, "PBEsol": -1.015, "LDA": -1.147, "one-shot HSE06": -1.075, "HSE06": -1.078}, "the_compound's_usual_phase": "monoclinic (P2₁/c)", "the_film's_energy_over_that_phase's_crystal_and_the_gases_meV_per_cation": {"r²SCAN+rVV10": -818.5, "r²SCAN": -910.9, "PBEsol": -740.1, "LDA": -855.6, "one-shot HSE06": -775.6, "HSE06": -777.7}, "its_own_crystal's_part_of_that_meV_per_cation": {"r²SCAN+rVV10": 44.8, "r²SCAN": 61.7, "PBEsol": 60.0, "LDA": 48.6, "one-shot HSE06": 71.9, "HSE06": 72.4}, "coverage": "7.92 × (O replaced by 2 F) per nm²", "energy_of_the_change_from_the_bare_film_eV": {"for": "each (O replaced by 2 F)", "r²SCAN+rVV10": -2.23, "r²SCAN": -2.136, "PBEsol": -1.911, "LDA": -2.227, "one-shot HSE06": -1.874, "HSE06": -1.872, "methods_agree_on_the_sign": "yes"}}, "r²SCAN+rVV10_stress": {"about": "The film's stress beyond its crystal's, as the mean of its two faces. It's positive where a face would shrink, and x is along the cell's first axis.", "surface_stress_N_per_m": {"xx": 0.46, "yy": -0.46, "xy": 0.59}}, "r²SCAN+rVV10_polarisation": {"cations'_mean_shift_against_the_anions_along_x_y_and_the_normal_A": {"in_the_crystal": [0.0, -0.287, 0.0], "in_the_film's_middle": [-0.01, -0.293, 0.0]}, "about_that_shift": "The film's is only rough, and can be about 0.1 Å off. It's taken from the anions that are bonded to its middle cations, so it weighs them unevenly and takes in the next layers too."}, "levels_eV": {"the_top's_vacuum_over_the_bottom's": {"r²SCAN+rVV10": 0.01, "r²SCAN": 0.01, "PBEsol": 0.01, "LDA": 0.01, "HSE06": 0.01}, "about_the_edges": "Against the vacuum beside each face. The film's own edges are its last filled and first empty levels, wherever in the film they lie. The crystal's edges are those of the bulk, placed by the mean potential at the middle layers' cations, so they leave out surface states and confinement.", "the_film's_own_edges": {"r²SCAN+rVV10": {"top": {"ionisation_energy": 9.82, "electron_affinity": 4.28}, "bottom": {"ionisation_energy": 9.81, "electron_affinity": 4.27}, "gap": 5.54}, "one-shot HSE06": {"top": {"ionisation_energy": 10.61, "electron_affinity": 3.75}, "bottom": {"ionisation_energy": 10.61, "electron_affinity": 3.75}, "gap": 6.86}, "HSE06": {"top": {"ionisation_energy": 10.73, "electron_affinity": 3.96}, "bottom": {"ionisation_energy": 10.72, "electron_affinity": 3.95}, "gap": 6.77}}, "the_crystal's_edges": {"r²SCAN+rVV10": {"top": {"ionisation_energy": 9.7, "electron_affinity": 4.71}, "bottom": {"ionisation_energy": 9.69, "electron_affinity": 4.7}, "gap": 4.99}, "one-shot HSE06": {"top": {"ionisation_energy": 10.45, "electron_affinity": 4.21}, "bottom": {"ionisation_energy": 10.45, "electron_affinity": 4.2}, "gap": 6.24}, "HSE06": {"top": {"ionisation_energy": 10.58, "electron_affinity": 4.43}, "bottom": {"ionisation_energy": 10.58, "electron_affinity": 4.43}, "gap": 6.15}}}, "r²SCAN+rVV10_structure": {"about": "Coordinations are Hoppe's effective ones, with their weighted bond lengths. An anion's charge is Bader's, with its hydrogens'. A face's anions are those down to 1.2 Å under its outer layer of cations.", "space_group_within_0.05_A": "Pc", "its_cut_leaves_two_like_faces": true, "the_crystal": {"coordination": 6.8, "bond_A": 2.131, "bader_charge_e": 2.66, "anions": ["4 O on 3 cations at 2.10 Å, -1.32 e", "4 O on 4 cations at 2.17 Å, -1.34 e"]}, "layers_of_cations_from_the_top": {"coordination": [6.6, 6.6], "bond_A": [2.085, 2.085], "bader_charge_e": [2.75, 2.75]}, "spacings_between_them_A": [2.656], "their_changes_from_the_crystal's_percent": [1.7], "each_face's_anions_and_any_foreign_ones_inside": {"top": ["1 F on 1 cation at 1.90 Å, -0.66 e", "3 F on 2 cations at 2.09 Å, -0.73 e", "1 O on 3 cations at 2.10 Å, -1.32 e"], "bottom": ["1 F on 1 cation at 1.90 Å, -0.66 e", "3 F on 2 cations at 2.09 Å, -0.73 e", "1 O on 3 cations at 2.10 Å, -1.32 e"]}, "cell_A": [[5.015, 0.0, 0.0], [0.0, 5.038, 0.0], [0.0, 0.0, 20.4]], "fractional_positions": {"F": "0.0808 0.1742 0.6570; 0.5306 0.9815 0.6206; 0.5823 0.4816 0.6180; 0.0830 0.6279 0.5917; 0.0828 0.1272 0.4081; 0.5821 0.9813 0.3818; 0.5307 0.4812 0.3792; 0.0802 0.6720 0.3430", "Hf": "0.2686 0.2481 0.5784; 0.7245 0.7546 0.5516; 0.7245 0.2545 0.4482; 0.2686 0.7477 0.4214", "O": "0.9289 0.1181 0.5312; 0.4530 0.5017 0.5008; 0.4530 0.0017 0.4990; 0.9288 0.6179 0.4686"}}, "notes_on_the_results": {"doubts": ["Any faces with which it leaves its phase are passed over, so its faces needn't be those that it has at other thicknesses.", "Its polar shift is only rough, and can be off by up to 40% of the crystal's. It's taken from its middle cations' bonded anions alone, as the film is too thin or too rearranged for their whole cages.", "No barrier towards the lower film was calculated, so this one may only rest on a shoulder on the way there.", "The bare film leaves this phase, so the energy of the change from it includes that, and is only rough. "]}, "run_times": ["a crystal's r²SCAN+rVV10 relaxation in VASP, with steps from PET-MAD, 6 runs (12 atoms): 264 to 519 s each on 8 vCPUs (AMD EPYC).", "a search of the faces with the learned potential PET-MAD, 5 runs (12 to 16 atoms): 39 to 123 s each on 16 vCPUs (Intel Xeon).", "a film's r²SCAN+rVV10 relaxation in VASP, with steps from PET-MAD, 7 runs (12 to 16 atoms): 196 to 1,000 s each on 8 vCPUs (Intel Xeon).", "relaxations with the learned potential PET-MAD, 2 runs (12 to 16 atoms): 36 to 44 s each on 8 vCPUs (AMD EPYC).", "a film's single points in VASP, in r²SCAN+rVV10, r²SCAN, PBEsol and the LDA, with Bader's charges by critic2, 2 runs (12 to 16 atoms): 175 to 185 s each on 8 vCPUs (Intel Xeon).", "a film's one-shot HSE06 single point in VASP, after one in r²SCAN+rVV10, 2 runs (12 to 16 atoms): 96 to 135 s each on 16 vCPUs (AMD EPYC).", "a film's HSE06 single point in VASP, after one in r²SCAN+rVV10, 2 runs (12 to 16 atoms): 384 to 420 s each on 16 vCPUs (AMD EPYC).", "a crystal's single points in VASP, in r²SCAN+rVV10, r²SCAN, PBEsol and the LDA, with Bader's charges by critic2, 2 runs (12 atoms): 174 to 257 s each on 8 vCPUs (AMD EPYC).", "a crystal's one-shot HSE06 single point in VASP, after one in r²SCAN+rVV10, 3 runs (12 atoms): 95 to 135 s each on 8 vCPUs (AMD EPYC).", "a crystal's HSE06 single point in VASP, after one in r²SCAN+rVV10 (12 atoms): 544 s on 16 vCPUs (AMD EPYC).", "a crystal's HSE06 single point in VASP, after one in r²SCAN+rVV10, 2 runs (12 atoms): 583 to 599 s each on 32 vCPUs (AMD EPYC).", "a crystal's r²SCAN+rVV10 relaxation in VASP, with steps from PET-MAD, 3 runs (12 to 24 atoms): 415 to 482 s each on 16 vCPUs (AMD EPYC).", "a crystal's single points in VASP, in r²SCAN+rVV10, r²SCAN, PBEsol and the LDA, with Bader's charges by critic2 (12 atoms): 176 s on 16 vCPUs (AMD EPYC).", "a molecule's r²SCAN+rVV10 relaxation in VASP, and its single points in the other functionals, 2 runs (2 to 3 atoms): 457 to 496 s each on 16 vCPUs (AMD EPYC)."]}